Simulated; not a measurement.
{"series": "Hf(cyclo[CCHCHCHCH])Cl3*, on the clean faces of conductors", "what_changes": "the face", "about": "These values are gathered from the members' own records, and the series may have further members that aren't given here. A pair of members is compared in the methods that have both. The methods disagree on it if two put it in opposite orders, each by more than any stated margin, and it's otherwise too close to tell if one is within that margin. Signs are counted likewise. A percentage is null where the mean size is within the margin. Agreement between methods doesn't show that they're right.", "quantities": [{"quantity": "the energy of Hf(solid) + 5 CH4(g) + 3 HCl(g) → Hf(cyclo[CCHCHCHCH])Cl3* + 9.5 H2(g), in eV", "methods_and_checks": ["Plane-wave PAW DFT. rev-vdW-DF2 made the structures and vibrations, from starts that learned potentials proposed, and r²SCAN+rVV10, optB88-vdW and RPBE are single points on those structures. optB88-vdW is close kin to rev-vdW-DF2, so their agreement shows little, and RPBE has no dispersion, so it binds large fragments too weakly. A star marks what is adsorbed. Each fragment is alone in its cell on a clean face, where a film that grows is crowded and rough. Energies are electronic, with no zero-point energy unless they say so. Against 9 binding energies of H, O and small molecules on Ru, Rh and Ir, derived from measurements, the mean absolute error was 0.33 eV (29% of the mean size) in rev-vdW-DF2, 0.49 (43%) in r²SCAN+rVV10, 0.33 (29%) in optB88-vdW and 0.29 (25%) in RPBE. In rev-vdW-DF2, all of them were too strong. RPBE's error is mostly that of NH₃ and two alkanes, which it binds too weakly or not at all. In rev-vdW-DF2, 7 differences between them of over 0.2 eV (0.61 on average) were 25% off, and 100% had the right sign. So rev-vdW-DF2 missed our pass mark (0.2 eV and 25%, with differences under 50% off and 85% right in sign). Trends between faces are barely tested. No measured case had a halogen, a precursor or a large ligand, or was on Mo or a compound. In all 26 whole reactions that were checked against tabulated enthalpies (of metal halides, carbonyls and RuO₄), all four methods put the way from the gaseous precursor to the film too far uphill, by a mean 1.6 to 1.9 eV a molecule (47% to 57% of the mean size). Their spread doesn't show this error, and how it's shared among the steps is unknown."], "members": [{"member": "HfN(100)", "rev-vdW-DF2": -3.35, "r²SCAN+rVV10": -3.64, "optB88-vdW": -3.9, "RPBE": -0.35}, {"member": "HfSi(210)", "note": "It has a ring that lies on the slab, and holds its Hf by only one carbon, so it's well on the way to splitting.", "rev-vdW-DF2": -1.68, "r²SCAN+rVV10": -1.29, "optB88-vdW": -1.88, "RPBE": 1.4}], "agreement": {"margin": 0.05, "all methods but RPBE": {"on_each_member's_sign": {"agree": 2, "disagree": 0}, "on_each_pair's_order": {"agree": 1, "disagree": 0}}, "all methods": {"on_each_member's_sign": {"agree": 1, "disagree": 1}, "on_each_pair's_order": {"agree": 1, "disagree": 0}}, "r²SCAN+rVV10 against rev-vdW-DF2": {"on_each_member's_sign": {"agree": 2, "disagree": 0}, "on_each_pair's_order": {"agree": 1, "disagree": 0}, "mean_difference": 0.05, "mean_absolute_difference_as_percent_of_the_mean_size": 13.5, "mean_absolute_difference_in_changes_between_members_as_percent_of_their_mean_size": 40.7}, "optB88-vdW against rev-vdW-DF2": {"on_each_member's_sign": {"agree": 2, "disagree": 0}, "on_each_pair's_order": {"agree": 1, "disagree": 0}, "mean_difference": -0.375, "mean_absolute_difference_as_percent_of_the_mean_size": 14.9, "mean_absolute_difference_in_changes_between_members_as_percent_of_their_mean_size": 21.0}, "RPBE against rev-vdW-DF2": {"on_each_member's_sign": {"agree": 1, "disagree": 1}, "on_each_pair's_order": {"agree": 1, "disagree": 0}, "mean_difference": 3.04, "mean_absolute_difference_as_percent_of_the_mean_size": 120.9, "mean_absolute_difference_in_changes_between_members_as_percent_of_their_mean_size": 4.8}}}]}